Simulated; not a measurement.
{"formula": "Ba3ZnTiWO9", "space_group": "P6_3mc", "property": "phonon spectrum", "method": {"name": "harmonic phonons by finite displacements in r²SCAN", "program": "The DFT code for the forces and phonopy 4.13 for the interpolation, with our own scripts for the force constants and sums", "known_error": "In our tests of r²SCAN on insulators without moments, the highest optical frequency at Γ, without any longitudinal shift, was typically 1.3% from the measured one (91 crystals) and the entropy at 298 K 1.2% (62), with nine in ten within about 6 and 4%, but one soft polar mode was 30% too low."}, "notes": ["The force constants are from frozen waves at 4 distinct wavevectors, on a superlattice that is at least 11 Å across.", "The LO–TO splitting is from Born charges and ε∞ found by perturbation theory with r²SCAN.", "The optical frequencies at Γ are without the shift of the longitudinal modes.", "The sums over the modes are given whether or not the crystal survives to each temperature, and leave out anharmonicity and thermal expansion.", "An instability between the calculated wavevectors could be missed, as could a weak one to a uniform strain.", "The Debye temperature is that of a Debye spectrum with the same mean frequency, and can lie far from the usual one, which rests on the sound waves.", "The dispersion's lines are in the reciprocal axes of the conventional cell, and run from Γ up to the wave that doubles the primitive cell. A point with * is interpolated, which is least sure for the lowest branches, and can make a real mode imaginary. At ζ = 0 the longitudinal modes have their shift for that direction.", "The values leave out spin–orbit coupling.", "The remaining notes are on the crystal's structure and ground state.", "In a wide-gap oxide of Ti, V, Nb, Ta, Mo or W, the gap in r²SCAN is typically 0 to 15% below the measured edge of absorption, by our tests."], "values": {"has_imaginary_modes": false, "highest_frequency_cm-1": 827, "optical_frequencies_at_gamma_cm-1": [45, 45, 55, 55, 67, 67, 77, 87, 96, 98, 98, 106, 106, 107, 107, 108, 108, 112, 112, 123, 123, 124, 124, 129, 129, 135, 139, 148, 148, 148, 157, 157, 166, 170, 170, 172, 195, 199, 199, 210, 212, 212, 225, 227, 227, 262, 298, 298, 309, 309, 311, 333, 333, 343, 345, 345, 358, 358, 365, 365, 404, 431, 437, 438, 438, 441, 441, 487, 513, 513, 520, 520, 544, 586, 586, 592, 592, 622, 652, 652, 652, 652, 684, 764, 795, 820, 826], "highest_longitudinal_frequency_at_gamma_cm-1": 827, "frequencies_at_zone_boundary_cm-1": {"A": [27, 27, 27, 27, 65, 65, 65, 65, 66, 66, 86, 86, 98, 98, 109, 109, 109, 109, 112, 112, 117, 117, 117, 117, 125, 125, 125, 125, 126, 126, 143, 143, 143, 143, 176, 176, 189, 189, 194, 194, 194, 194, 219, 219, 219, 219, 220, 220, 303, 303, 303, 303, 311, 311, 337, 337, 337, 337, 364, 364, 364, 364, 408, 408, 437, 437, 439, 439, 439, 439, 516, 516, 516, 516, 542, 542, 589, 589, 589, 589, 652, 652, 652, 652, 685, 685, 790, 790, 824, 824], "M": [62, 64, 67, 67, 77, 80, 80, 82, 84, 86, 87, 90, 90, 92, 98, 101, 108, 113, 117, 118, 118, 119, 126, 126, 137, 139, 148, 150, 150, 151, 156, 163, 170, 176, 195, 196, 202, 208, 213, 220, 222, 223, 232, 233, 245, 246, 253, 262, 269, 273, 287, 301, 310, 315, 324, 329, 341, 341, 363, 368, 376, 393, 401, 403, 427, 432, 433, 437, 444, 454, 468, 482, 506, 515, 554, 562, 583, 585, 589, 596, 650, 650, 658, 672, 726, 736, 778, 782, 803, 807], "L": [66, 66, 69, 69, 75, 75, 83, 83, 83, 83, 89, 89, 91, 91, 99, 99, 107, 107, 121, 121, 122, 122, 127, 127, 135, 135, 148, 148, 148, 148, 169, 169, 178, 178, 184, 184, 198, 198, 214, 214, 227, 227, 237, 237, 240, 240, 263, 263, 268, 268, 299, 299, 318, 318, 327, 327, 332, 332, 365, 365, 387, 387, 402, 402, 431, 431, 432, 432, 450, 450, 475, 475, 511, 511, 558, 558, 584, 584, 592, 592, 650, 650, 664, 664, 731, 731, 781, 781, 804, 804]}, "dispersion_cm-1": {"(ζ, 0, 0)": {"ζ = 0": [0, 0, 0, 45, 45, 55, 55, 67, 68, 77, 87, 96, 98, 98, 106, 106, 107, 107, 108, 109, 112, 112, 123, 123, 124, 129, 129, 135, 139, 143, 147, 148, 157, 157, 157, 166, 170, 170, 172, 195, 199, 210, 212, 212, 225, 227, 227, 256, 262, 298, 298, 309, 311, 313, 333, 333, 343, 345, 345, 358, 365, 365, 404, 418, 431, 437, 438, 439, 441, 441, 487, 513, 520, 520, 522, 544, 586, 586, 592, 597, 622, 652, 652, 652, 684, 762, 764, 795, 820, 826], "ζ = 1/4*": [38, 42, 59, 69, 69, 73, 76, 77, 78, 84, 90, 96, 101, 102, 102, 103, 103, 107, 111, 111, 119, 120, 124, 126, 128, 134, 136, 138, 143, 147, 150, 153, 157, 158, 180, 183, 190, 192, 193, 198, 213, 220, 224, 224, 231, 235, 247, 248, 266, 281, 292, 305, 311, 322, 327, 333, 337, 356, 358, 364, 366, 374, 395, 414, 425, 429, 436, 437, 452, 453, 468, 505, 509, 518, 538, 546, 588, 588, 594, 606, 634, 640, 651, 651, 724, 746, 774, 783, 811, 819], "ζ = 1/2": [62, 64, 67, 67, 77, 80, 80, 82, 84, 86, 87, 90, 90, 92, 98, 101, 108, 113, 117, 118, 118, 119, 126, 126, 137, 139, 148, 150, 150, 151, 156, 163, 170, 176, 195, 196, 202, 208, 213, 220, 222, 223, 232, 233, 245, 246, 253, 262, 269, 273, 287, 301, 310, 315, 324, 329, 341, 341, 363, 368, 376, 393, 401, 403, 427, 432, 433, 437, 444, 454, 468, 482, 506, 515, 554, 562, 583, 585, 589, 596, 650, 650, 658, 672, 726, 736, 778, 782, 803, 807]}, "(ζ, ζ, 0)": {"ζ = 0": [0, 0, 0, 45, 45, 55, 55, 67, 68, 77, 87, 96, 98, 98, 106, 106, 107, 107, 108, 109, 112, 112, 123, 123, 124, 129, 129, 135, 139, 143, 147, 148, 157, 157, 157, 166, 170, 170, 172, 195, 199, 210, 212, 212, 225, 227, 227, 256, 262, 298, 298, 309, 311, 313, 333, 333, 343, 345, 345, 358, 365, 365, 404, 418, 431, 437, 438, 439, 441, 441, 487, 513, 520, 520, 522, 544, 586, 586, 592, 597, 622, 652, 652, 652, 684, 762, 764, 795, 820, 826], "ζ = 1/3*": [66, 66, 67, 71, 79, 79, 81, 81, 83, 83, 92, 92, 93, 94, 94, 96, 111, 111, 118, 118, 120, 127, 127, 133, 145, 148, 148, 155, 162, 162, 170, 170, 176, 176, 177, 194, 202, 210, 210, 220, 224, 224, 226, 236, 236, 255, 264, 264, 272, 272, 289, 303, 303, 322, 334, 334, 334, 344, 377, 379, 379, 380, 395, 395, 415, 415, 444, 444, 456, 456, 458, 463, 511, 518, 558, 558, 568, 568, 626, 626, 640, 640, 651, 668, 739, 739, 771, 790, 797, 797], "ζ = 1/2": [62, 64, 67, 67, 77, 80, 80, 82, 84, 86, 87, 90, 90, 92, 98, 101, 108, 113, 117, 118, 118, 119, 126, 126, 137, 139, 148, 150, 150, 151, 156, 163, 170, 176, 195, 196, 202, 208, 213, 220, 222, 223, 232, 233, 245, 246, 253, 262, 269, 273, 287, 301, 310, 315, 324, 329, 341, 341, 363, 368, 376, 393, 401, 403, 427, 432, 433, 437, 444, 454, 468, 482, 506, 515, 554, 562, 583, 585, 589, 596, 650, 650, 658, 672, 726, 736, 778, 782, 803, 807]}, "(0, 0, ζ)": {"ζ = 0": [0, 0, 0, 45, 45, 55, 55, 67, 67, 77, 91, 97, 98, 98, 106, 106, 107, 108, 108, 112, 112, 122, 123, 123, 124, 124, 129, 129, 135, 139, 147, 147, 148, 157, 157, 166, 170, 170, 195, 199, 199, 202, 210, 212, 212, 225, 227, 227, 298, 298, 309, 309, 310, 311, 333, 333, 345, 345, 358, 358, 365, 365, 404, 411, 437, 438, 438, 438, 441, 441, 513, 513, 520, 520, 539, 544, 586, 586, 592, 592, 652, 652, 652, 652, 684, 686, 785, 795, 820, 827], "ζ = 1/4*": [14, 14, 35, 39, 39, 60, 60, 67, 67, 78, 90, 92, 96, 101, 102, 107, 107, 110, 110, 111, 111, 122, 122, 124, 124, 124, 126, 127, 127, 130, 146, 146, 147, 147, 161, 175, 182, 182, 188, 198, 198, 199, 214, 214, 214, 224, 225, 225, 299, 299, 307, 307, 310, 311, 334, 334, 342, 342, 361, 361, 365, 365, 405, 410, 437, 438, 439, 439, 440, 440, 514, 514, 519, 519, 540, 543, 587, 587, 591, 591, 652, 652, 652, 652, 684, 686, 787, 793, 821, 826], "ζ = 1/2": [27, 27, 27, 27, 65, 65, 65, 65, 66, 66, 86, 86, 98, 98, 109, 109, 109, 109, 112, 112, 117, 117, 117, 117, 125, 125, 125, 125, 126, 126, 143, 143, 143, 143, 176, 176, 189, 189, 194, 194, 194, 194, 219, 219, 219, 219, 220, 220, 303, 303, 303, 303, 311, 311, 337, 337, 337, 337, 364, 364, 364, 364, 408, 408, 437, 437, 439, 439, 439, 439, 516, 516, 516, 516, 542, 542, 589, 589, 589, 589, 652, 652, 652, 652, 685, 685, 790, 790, 824, 824]}}, "density_of_states": {"bin_width_cm-1": 50, "percent_of_modes": [1, 15, 16, 10, 10, 5, 8, 6, 6, 4, 4, 4, 4, 2, 2, 2, 2]}, "mean_frequency_cm-1": 306, "mean_frequency_by_element_cm-1": {"Ba": 99, "Zn": 163, "Ti": 343, "W": 187, "O": 399}, "debye_temperature_of_the_mean_frequency_K": 586, "widest_gap_cm-1": 12, "branch_groups": [{"branches": 84, "range_cm-1": [0, 672], "kinetic_energy_percent": {"O": 58, "Ba": 21}}, {"branches": 6, "range_cm-1": [684, 827], "kinetic_energy_percent": {"O": 93}}], "zero_point_energy_meV_per_atom": 56.8, "vibrational_free_energy_meV_per_atom": {"50 K": 56, "100 K": 54, "200 K": 41, "298 K": 20, "600 K": -84, "1000 K": -277}, "vibrational_entropy_J_per_K_mol_atoms": {"50 K": 2.4, "100 K": 7.6, "200 K": 17.1, "298 K": 24.6, "600 K": 40.0, "1000 K": 52.2}, "isochoric_heat_capacity_J_per_K_mol_atoms": {"50 K": 4.9, "100 K": 10.5, "200 K": 16.9, "298 K": 20.2, "600 K": 23.4, "1000 K": 24.4}, "isochoric_specific_heat_at_298_K_J_per_g_K": 0.354, "mean_on_site_force_constant_N_per_m": {"Ba": 96, "Zn": 116, "Ti": 428, "W": 639, "O": 188}, "rms_displacement_along_one_axis_at_298_K_Å": {"Ba": 0.087, "Zn": 0.081, "Ti": 0.07, "W": 0.066, "O": 0.094}, "rms_displacement_along_one_axis_at_0_K_Å": {"Ba": 0.037, "Zn": 0.042, "Ti": 0.039, "W": 0.028, "O": 0.06}, "rms_displacement_by_axis_at_298_K_Å": {"Ba": {"c": 0.091, "perpendicular to c": 0.084}, "Zn": {"c": 0.08, "perpendicular to c": 0.081}, "Ti": {"c": 0.065, "perpendicular to c": 0.072}, "W": {"c": 0.061, "perpendicular to c": 0.068}, "O": {"c": 0.095, "perpendicular to c": 0.094}}}, "structure": {"cell": {"a": 5.81, "c": 14.192}, "sites": [["Ba", "2a", 0, 0, 0], ["Ba", "2b", "1/3", "2/3", 0.1476], ["Ba", "2b", "1/3", "2/3", 0.8382], ["Zn", "2a", 0, 0, 0.2413], ["Ti", "2b", "1/3", "2/3", 0.6022], ["W", "2b", "1/3", "2/3", 0.4017], ["O", "6c", 0.1717, 0.8283, 0.662], ["O", "6c", 0.1741, 0.8259, 0.3329], ["O", "6c", 0.4823, 0.5177, 0.4925]], "relaxed_in": "r²SCAN", "starting_structure": "a calculated one from the Materials Project"}, "ground_state": {"method": "r²SCAN", "program": "dft", "energy_above_hull_meV_per_atom": 9, "magnetic_order": "none"}, "notes_on_the_results": {"notes": ["The zone's boundary is listed only where a wave doubles the cell. The softest mode there has 50% of its kinetic energy on Ba, 22% on W and 16% on O, and moves the atoms mostly perpendicular to c."]}, "run_times": {"this_property": ["r²SCAN single point (30 atoms, 72 k-points): 46 s on 4 vCPUs (AMD EPYC).", "r²SCAN single point, 90 runs: from 19 s (30 atoms, 72 k-points) to 64 s (60 atoms, 36 k-points) on 16 vCPUs (AMD EPYC), summing to 64 min.", "r²SCAN DFPT permittivity and Born charges with their ground state (30 atoms, 32 k-points, further k-points of its own for the field's response): 34 s on 16 vCPUs (AMD EPYC).", "phonopy, phonon spectrum and thermal properties from given force constants (30 atoms): 7 s on 4 vCPUs (AMD EPYC).", "phonopy, phonon density of states from given force constants (30 atoms): 4 s on 4 vCPUs (AMD EPYC).", "phonopy, phonon dispersion from given force constants (30 atoms): 2 s on 4 vCPUs (AMD EPYC).", "Together these used 17 vCPU-hours."]}}